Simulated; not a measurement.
{"formula": "Na2NbI6", "space_group": "R-3", "property": "band gap", "method": {"name": "HSE06, without phonons or spin–orbit coupling", "program": "dft", "known_error": "In our one test on a magnet of a 4d or 5d metal HSE06's gap was about 2 eV wider than the measured one, and in 44 magnetic insulators of 3d metals it missed by 0.7 eV on average."}, "notes": ["The least direct gap is taken within one spin.", "Spin–orbit coupling, which is left out, may narrow this gap.", "In our tests on 207 iodides, it took 0.2 eV off the gap in the median, and up to 0.5.", "HSE06's band edges were sought on its k-mesh, at points where the ground state's bands lie at or near their edges, and where its own levels pointed to a narrower gap. So a place that symmetry doesn't fix is usually taken from those bands, and is only rough.", "An atomic sphere holds only a third to three quarters of a 4d or 5d ion's spin.", "Coordinates of k are in the reciprocal axes of the conventional cell.", "The remaining notes are on the crystal's structure and ground state.", "r²SCAN+rVV10 can choose the wrong magnetic order, or give one to a crystal that really has none."], "caution": "The crystal's structure or ground state is in some doubt; see the notes after the results.", "structure": {"cell": {"a": 7.563, "c": 19.899}, "sites": [["Na", "6c", 0, 0, 0.3251], ["Nb", "3a", 0, 0, 0], ["I", "18f", 0.0167, 0.3085, 0.0842]], "relaxed_in": "r²SCAN+rVV10", "starting_structure": "a calculated one, made by putting other elements into a structure from the Materials Project or the Crystallography Open Database and relaxing it with the learned potential PET-OMat"}, "values": {"band_gap_eV": 1.09, "gap_type": "indirect", "valence_top_at": "near k = (0.41, 0.02, 1.16)", "conduction_bottom_at": "Γ", "least_direct_gap_eV": 1.14, "least_direct_gap_at": "near k = (0, 0.51, 0.1)", "band_gap_with_spin_orbit_eV": null, "sizes_of_the_largest_moments_within_atomic_spheres_μB": {"Nb": 0.79}}, "ground_state": {"method": "r²SCAN+rVV10", "program": "dft", "energy_above_hull_meV_per_atom": 35, "band_gap_eV": 0.16, "band_gap_with_spin_orbit_eV": 0.17, "magnetic_order": "ferromagnetic", "kind_of_order_is_decided_in_this_method": false}, "notes_on_the_results": {"notes": ["Both edges belong to the majority spin.", "HSE06 with spin–orbit coupling isn't set up here for magnets. The change that the coupling makes in r²SCAN+rVV10 would leave a gap of 1.09 eV, but what it does to this partly filled shell there needn't hold in HSE06.", "The remaining notes are on the crystal's structure and ground state.", "The magnetic order is undecided, since the lowest states are too close to rank with confidence.", "A distortion to a lower symmetry strains the crystal by up to 0.5% and shifts atoms by up to 0.02 Å, which is averaged out in the structure that is given."]}, "run_times": {"this_property": ["HSE06 single point with band energies, 2 runs (9 atoms, 3×3×3 k-mesh, spin-polarised): 3.2 min (bands at 10 k-points) and 3.6 min (bands at 14 k-points) on 16 vCPUs (Intel Xeon)."]}}